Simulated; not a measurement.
{"formula": "Ag2SnSe2S", "space_group": "Cmc2_1", "property": "orbital make-up of the electronic states", "method": {"name": "r²SCAN+rVV10, with Löwdin's projections of the states", "program": "our DFT code", "known_error": "In our tests on 61 crystals, our DFT code and VASP agreed within 0.05 eV on a centre and 1 point on a share nine times in ten, but another choice of orbitals often changes a share by 10 to 60% of itself, and typically moves a centre by 0.1 eV, or by 0.3 for an early metal's d and 0.7 for a metal's p."}, "notes": ["Our DFT code projects the states on free atoms' orbitals, made orthogonal by Löwdin's method, and our own script averages over energy, so counts and shares are approximate.", "A shell's centre is the mean energy of the middle 80% of its filled states, over all its element's atoms, and its marks are the means around their 10% and 90% points. Its count includes its share of the bonds, so a formally empty shell has one too.", "The shares of the highest filled and the lowest empty state are means over any states that are degenerate with them. Those within 0.3 eV can differ, since a flatter band nearby can outweigh that state.", "These states are calculated without spin–orbit coupling, which would split Se 4p and Sn 5p, and could mix or swap the make-up of the band edges.", "The remaining notes are on the crystal's structure and ground state.", "The ground state's two gaps alone don't show whether spin–orbit coupling has inverted the bands.", "r²SCAN+rVV10 puts Cu's and Ag's filled d levels too high, so such a compound's gap is typically 0.6 to 1.1 eV too narrow, and can close."], "caution": "Some of these results are doubtful; see the notes after them.", "structure": {"cell": {"a": 12.503, "b": 7.321, "c": 6.826}, "sites": [["Ag", "8b", 0.1468, 0.1588, 0], ["Sn", "4a", 0, 0.3321, 0.4787], ["Se", "8b", 0.1698, 0.179, 0.3802], ["S", "4a", 0, 0.3509, 0.8475]], "relaxed_in": "r²SCAN+rVV10", "starting_structure": "a calculated one from the Alexandria database"}, "values": {"filled_shells": {"Ag 4d": {"electrons_per_atom": 9.8, "centre_eV": -3.37, "lower_mark_eV": -4.5, "upper_mark_eV": -1.6}, "Sn 5s": {"electrons_per_atom": 1.3, "centre_eV": -8.66, "lower_mark_eV": -14.2, "upper_mark_eV": -4.9}, "Sn 5p": {"electrons_per_atom": 2.0, "centre_eV": null, "lower_mark_eV": null, "upper_mark_eV": -1.7}, "Se 4p": {"electrons_per_atom": 4.7, "centre_eV": -2.77, "lower_mark_eV": -5.0, "upper_mark_eV": -0.5}, "S 3p": {"electrons_per_atom": 4.7, "centre_eV": -3.87, "lower_mark_eV": -6.5, "upper_mark_eV": -1.3}}, "shares_within_0.3_eV_of_the_valence_band_top_percent": {"Se 4p": 63, "Ag 4d": 26, "S 3p": 6, "Sn 5p": 2, "the rest": 3}, "shares_within_0.3_eV_of_the_conduction_band_bottom_percent": {"Se 4p": 25, "Sn 5s": 18, "S 3p": 9, "Ag 4d": 3, "Sn 5p": 2, "the rest": 42}, "shares_of_the_highest_filled_state_percent": {"Se 4p": 68, "Ag 4d": 26, "S 3p": 1, "Sn 5p": 1, "the rest": 2}, "shares_of_the_lowest_empty_state_percent": {"Sn 5s": 20, "Se 4p": 19, "S 3p": 6, "Sn 5p": 2, "Ag 4d": 1, "the rest": 53}}, "ground_state": {"method": "r²SCAN+rVV10", "program": "our DFT code", "energy_above_hull_meV_per_atom": 39, "magnetic_order": "none"}, "notes_on_the_results": {"notes": ["Part of Sn 5p lies far down, among the s bands, which pull its lower mark down to −13.4 eV, and can pull its centre too, which comes out at −5.82 eV, so neither is given as a value.", "Energies are from the valence-band top, and states are counted down to −12 eV, or −17 for Sn 5s, Sn 5p, Se 4p and S 3p. A shell may have gaps between its marks, so its centre is a mean and needn't be a level. Weight in a distant band can pull a mark far out, and the centre too.", "At the conduction-band bottom the band is so light that few k-points lie near it, so the shares within 0.3 eV of it may be off by 10 points.", "The rest of the states lies in shells that aren't named, such as most elements' outer s, or in no orbital, as between the atoms. At the conduction-band bottom it is so large that the named shells are a poor description. Most metals' empty p shells aren't projected on, so their neighbours' counts and shares take in part of that weight."]}, "run_times": {"this_property": ["Our DFT code, r²SCAN+rVV10 single point with density of states (12 atoms, 5×5×5 k-mesh, 648-point k-mesh for the density of states): 29 s on 16 vCPUs (AMD EPYC)."]}}